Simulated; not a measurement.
{"formula": "YCd4O(BO3)3", "space_group": "Cm", "property": "a U for most anions' p and metals' d shells, and the gap", "method": {"name": "ACBN0, starting from the crystal as relaxed in r²SCAN", "program": "Octopus 16.4; Quantum ESPRESSO 7.5", "run_in": "PBEsol+U by ACBN0", "as_run": ["Octopus calculated a U, less its J, for each shell below, from its own orbitals and occupations by ACBN0, self-consistently in PBEsol, without spin or spin–orbit coupling and with no atom moved."], "by_quantity": ["band gap: PBEsol with ACBN0's U's"], "in_general": "ACBN0 gives most anions' p shells and most metals' filled or filling d shells a U, from their Hartree–Fock energy, self-consistently in PBEsol without spin–orbit coupling. Its orbitals aren't orthogonalised, which can change gaps by 1 eV. A magnet starts from its ground state's order, and its orbitals' states aren't searched. On 67 crystals, four magnetic, our tests missed measured gaps by 0.5 eV on average, and by up to 2.4. Octopus calculates the U's and the bands, and Quantum ESPRESSO checks the gap with the same U's. Our own scripts read the gaps from them."}, "notes": ["Octopus calculated a U, less its J, for each shell below, from its own orbitals and occupations by ACBN0, self-consistently in PBEsol, without spin or spin–orbit coupling and with no atom moved.", "The band edges were sought on the k-mesh, and at the ground state's own edges and nearest valleys."], "values": {"band_gap_by_ACBN0_in_eV": 4.2, "mean_U_of_the_most_electronegative_anion's_p_shell_by_ACBN0_in_eV": 6.8}, "structure": {"cell": {"a": 7.924, "b": 15.726, "c": 3.491, "beta": 99.99}, "sites": [["Y", "2a", 0.0006, 0, -0.0041], ["Cd", "4b", 0.1401, 0.3882, 0.3351], ["Cd", "4b", 0.2615, 0.184, 0.6337], ["B", "2a", 0.3693, 0, 0.7062], ["B", "4b", 0.4513, 0.3039, 0.0868], ["O", "2a", 0.195, 0, 0.5832], ["O", "2a", 0.8236, 0, 0.4231], ["O", "4b", 0.0879, 0.1417, 0.0681], ["O", "4b", 0.2901, 0.324, 0.8919], ["O", "4b", 0.4556, 0.0763, 0.7671], ["O", "4b", 0.476, 0.2323, 0.3129]], "relaxed_in": "r²SCAN", "starting_structure": "a measured one from the Crystallography Open Database"}, "notes_on_the_results": {"notes": ["Hubbard U: Cd1 4d 10.73, Cd2 4d 11.01, Y 4d 0.03, O1 2p 7.28, O2 2p 7.20, O3 2p 6.90, O4 2p 6.66, O5 2p 6.64 and O6 2p 6.78 eV. No other shell gets one. A state counts towards a U by its share on that shell, so the U is smaller, often by half, where the shell's band mixes with another.", "Band gap: those U's give 4.20 eV (Quantum ESPRESSO, which checks it, gives 4.21 eV). It is indirect, and the least direct one is 4.34 eV. In plain PBEsol, on the same structure, the gap is 2.04 eV."]}, "run_times": {"this_calculation": ["Octopus, PBEsol ACBN0 self-consistent DFT+U ground state with a second run without U (18 atoms, 16 k-points, 22×48×52 real-space grid): 19 min on 16 vCPUs (AMD EPYC)."]}}